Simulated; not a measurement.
{"fragment": "Cu", "formula": "Cu", "covered_by": "Cl*, 8 in the cell, or 5.5 a nm²", "face": "θ-CuAl₂(001)", "about": "Part of a network of reactions for the thermal atomic layer deposition of CuAl2 on itself. The slab was cut from the crystal at rev-vdW-DF2's lattice (a = 6.044, c = 4.870 Å), and is 7.1 Å thick, with its lowest 55% of atoms held and Al outermost. In rev-vdW-DF2 it had the lowest surface energy of 29 endings of 9 low-index faces that aren't polar, each in its smallest cell, at chemical potentials midway between those of the film's equilibria with its two neighbouring solids. In rev-vdW-DF2's tests of this slab with Cl, CO and an adatom, a finer k-mesh than the energies' moved an energy of adsorption by up to 0.07 eV (5.8%), a wider cell (where the site was the same) by 0.02 eV (1.8%), and more held layers by 0.10 eV (8.0%), where the percentages are of those energies' mean size. The film is taken to be this form of the crystal, though it may grow in another, or be amorphous.", "method": "Plane-wave PAW DFT in our DFT code. rev-vdW-DF2 made the structures and vibrations, from starts that learned potentials proposed, and r²SCAN+rVV10, optB88-vdW and RPBE are single points on those structures. optB88-vdW is close kin to rev-vdW-DF2, so their agreement shows little. RPBE has no dispersion, so it binds large fragments too weakly, to the slab and to each other. A star marks what is adsorbed. Energies are electronic, with no zero-point energy unless they say so. PET-MAD ran with D3 dispersion. The slab is Al64Cu24, with its lowest 48 atoms held, in a cell of 1.46 nm² by 22.5 Å, with a dipole correction. Its k-mesh is 3×3 for structures and 3×3 for energies, which are extrapolated from a Gaussian smearing of 0.2 eV. Each energy had a search for lower electronic states. rev-vdW-DF2's also tested for a magnet, and the other methods have spin only where it found one. In a bond or a structure the slab's atoms are marked (s) and the layer's (l), and z is from the slab's highest atom under the layer alone. Atoms count as bonded within 1.22 times the sum of their covalent radii plus 0.1 Å, and hollows of different stacking aren't told apart. Wavenumbers are with the slab held still, so by the reduced mass the stretch of a bond to one of its atoms is too low, by up to about half where that atom is much the lighter. The layer is held still too, so the stretch of a heavy atom's bond to one of its light atoms can be several times too low. The layer's copies are spectators, and whatever the equation names is added to them. Every structure has that same count, which stay whole on the slab but are arranged anew, and its energy is taken against the layer alone, as its own search arranged it, which needn't be the lowest way. What is added can squeeze the spectators into the rest of a small cell, which can cost more than on a wide face at this coverage. Only a metal atom that is added, bare or in a complex, may bond to spectators, and not if one of its ligands is their like. Any other bond to one counts as another species, and so as another step. Whether such a layer would form, or last at a process's temperature, isn't tested here.", "the_layer_alone_in_rev-vdW-DF2": {"copies_by_their_bonds": {"Cl to 2 Al": 4, "Cl to 1 Al": 4}}, "known_errors": ["Against 9 binding energies of H, O and small molecules on Ru, Rh and Ir, derived from measurements, the mean absolute error was 0.33 eV (29% of the mean size) in rev-vdW-DF2, 0.49 (43%) in r²SCAN+rVV10, 0.33 (29%) in optB88-vdW and 0.29 (25%) in RPBE. In rev-vdW-DF2, all of them were too strong. RPBE's error is mostly that of NH₃ and two alkanes, which it binds too weakly or not at all. In rev-vdW-DF2, 7 differences between them of over 0.2 eV (0.61 on average) were 25% off, and 100% had the right sign. So rev-vdW-DF2 missed our pass mark (0.2 eV and 25%, with differences under 50% off and 85% right in sign). Trends between faces are barely tested. No measured case had a halogen, a precursor or a large ligand, or was on Mo or a compound.", "That check is of clean faces. Among spectators only two values were checked, water's binding among O on Ru and CO's barrier to burning among O on Rh (with 0.44 of a layer, against the measured 0.5), and the mean absolute error was 0.18 eV (20% of the mean size) in rev-vdW-DF2, 0.33 (37%) in r²SCAN+rVV10, 0.18 (21%) in optB88-vdW and 0.27 (30%) in RPBE. These are too few for a pass.", "A lower arrangement may exist. A fragment that is no step's reactant has seldom had such a start.", "Of 161 random states and tops on covered faces, a search twice as long from another seed found one lower by over 0.1 eV for 29 (18%), by 1.12 eV at most, and only a higher one for 25. It found one for 1 of the 2 that had none.", "In 14 random cases with no spin in the narrower cells, VASP's r²SCAN+rVV10 gave the saddles' heights over their two ends within 0.008 eV of this program's on average (1.0% of their mean size), and 0.04 eV at worst."], "search": "The learned potential PET-MAD relaxed 64 starts, and then 32 changes to the lowest. Some were set aside, as one of the slab's atoms left its site (3 starts). Another learned potential relaxed the lowest again. DFT relaxed 5 of the proposed structures.", "reaction": "Cu(solid) → Cu*", "its_energy_eV": {"covered": {"rev-vdW-DF2": -0.06, "r²SCAN+rVV10": 0.05, "optB88-vdW": -0.11, "RPBE": -0.13, "range": "0.18 eV, of values near zero (0.16 eV without RPBE)", "signs": "differ"}, "clean": {"rev-vdW-DF2": 0.4, "r²SCAN+rVV10": 0.4, "optB88-vdW": 0.36, "RPBE": 0.32}}, "rise_from_the_clean_face_eV": {"rev-vdW-DF2": -0.46, "r²SCAN+rVV10": -0.35, "optB88-vdW": -0.48, "RPBE": -0.45, "range": "0.13 eV, 30% of their mean size (0.13 eV without RPBE)", "signs": "agree"}, "in_rev-vdW-DF2": {"bonded": "Cu to 7 Al and 2 Cu", "bonded_on_the_clean_face": "Cu to 4 Al and 2 Cu", "bonds_to_the_slab_Å": {"Cu1–Al(s)": [2.37, 2.45, 2.46, 2.49, 2.55, 2.8, 2.85], "Cu1–Cu(s)": [2.59, 2.65]}, "bader_charge_e": -1.61, "work_function_eV": {"the_layer_alone": 5.16, "with_it": 5.2}, "wavenumbers_cm-1": "124 168 209", "to_the_nearest_spectators_Å": ["Cu1–Cl(l) 3.65", "Cu1–Cl(l) 3.98", "Cu1–Cl(l) 4.03"], "structure_Å": "Cu1 0.00 0.00 -0.88; Al(s) 0.45 -1.35 -2.88; Al(s) 1.59 1.58 -2.64; Al(s) -1.47 0.57 -2.75; Cu(s) 2.57 -0.40 -1.39; Cu(s) -0.34 2.53 -1.34; Al(s) -2.24 1.48 -0.07; Al(s) -1.66 -1.70 0.05; Al(s) 0.69 1.40 0.90; Al(s) 1.20 -2.11 -0.30; Cl(l) -1.29 1.65 2.12; Cl(l) -1.52 -2.04 2.18; Cl(l) 2.13 0.88 2.43"}, "doubts": ["Some of these results are doubtful; see the notes after them."], "notes_on_the_results": {"doubts": ["Cu*, with the layer, moves an atom of the slab by about 1.64 Å, so it doesn't simply lie on the face as that was cut.", "Cu* has an atom of Cu sunk below the slab's outer ones. Sites under a face weren't sought, so another face's or fragment's may have been missed.", "Cu* on the clean face moves distant atoms of the slab by up to 0.63 Å, so its energy may include a change of the face itself."]}, "run_times": ["a search for a fragment's layers with the learned potential PET-MAD (108 atoms): 1,717 s on 16 vCPUs (AMD EPYC).", "anneals by molecular dynamics, and relaxations with a learned potential, and not DFT (96 atoms): 93 s on one shared H100.", "relaxations with a learned potential, and not DFT, 2 runs (96 to 97 atoms): 1 to 2 s each on one shared H100.", "rev-vdW-DF2 relaxation of a slab in our DFT code, 10 runs (96 to 97 atoms): 120 to 541 s each on 16 vCPUs (AMD EPYC, Intel Xeon).", "rev-vdW-DF2 single point on a slab in our DFT code, with a search for lower electronic states, 3 runs (96 to 97 atoms): 35 to 746 s each on 16 vCPUs (AMD EPYC, Intel Xeon).", "a search for a fragment's poses with the learned potential PET-MAD (89 atoms): 110 s on 16 vCPUs (AMD EPYC).", "a search for a fragment's poses among spectators with the learned potential PET-MAD (97 atoms): 327 s on 16 vCPUs (AMD EPYC).", "r²SCAN+rVV10 single point on a slab in our DFT code, with a search for lower electronic states, 2 runs (96 to 97 atoms): 163 to 393 s each on 16 vCPUs (AMD EPYC, Intel Xeon).", "optB88-vdW single point on a slab in our DFT code, with a search for lower electronic states, 2 runs (96 to 97 atoms): 50 to 80 s each on 16 vCPUs (AMD EPYC).", "RPBE single point on a slab in our DFT code, with a search for lower electronic states, 2 runs (96 to 97 atoms): 40 to 49 s each on 16 vCPUs (AMD EPYC, Intel Xeon).", "rev-vdW-DF2 force constants of an adsorbate by finite differences in our DFT code (97 atoms): 327 s on 16 vCPUs (Intel Xeon)."]}